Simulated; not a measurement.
{"formula": "TiNiSn", "space_group": "F-43m", "property": "relaxed structure and ground state", "method": {"name": "vdW-DF2", "program": "VASP 6.6.1", "in_general": "The crystal is relaxed with density functional theory in VASP, a plane-wave PAW code, using vdW-DF2, a nonlocal van der Waals functional, with spin. DFT starts from a learned potential's guess (PET-MAD or PET-OMat) where that lies near the starting structure, and from the starting structure too where the guess goes far. A few collinear magnetic orders are tried wherever a moment survives, and the relaxation keeps the starting symmetry unless such an order lowers it. All this is at 0 K, for perfectly ordered crystals, without zero-point energy, spin–orbit coupling or a Hubbard U. VASP gives the energies, forces and stresses, and our own optimiser moves the atoms and the cell, with the stress corrected for the finite cutoff."}, "values": {"volume_Å3_per_atom": 18.79, "density_g_per_cm3": 6.64, "formation_energy_eV_per_atom": -0.407, "band_gap_eV": 0.44, "least_direct_gap_eV": 1.06, "magnetic_order": "none"}, "structure": {"cell": {"a": 6.086}, "sites": [["Ti", "4a", 0, 0, 0], ["Ni", "4c", 0.25, 0.25, 0.25], ["Sn", "4b", 0.5, 0.5, 0.5]], "relaxed_in": "vdW-DF2", "starting_structure": "a calculated one from the Materials Project", "before_relaxation": {"space_group": "F-43m", "cell": {"a": 5.907}, "sites": [["Ti", "4a", 0, 0, 0], ["Ni", "4c", 0.25, 0.25, 0.25], ["Sn", "4b", 0.5, 0.5, 0.5]]}}, "notes_on_the_results": {"notes": ["Relaxed TiNiSn: space group F-43m, 3 atoms in the primitive cell, 18.79 Å³ per atom, 6.64 g/cm³", "Neighbours: Ti has 4 Ni at 2.64 Å and 6 Sn at 3.04 Å. Ni has 4 Sn at 2.64 Å and 4 Ti at 2.64 Å. Sn has 4 Ni at 2.64 Å and 6 Ti at 3.04 Å.", "Formation energy: −0.407 eV per atom, from hcp Ti (space group P6_3/mmc), ferromagnetic fcc Ni (space group Fm-3m) and grey Sn (space group Fd-3m).", "Magnetism: no moments survive from a start with parallel spins.", "Band gap (vdW-DF2): 0.44 eV, indirect, from Γ to X. The least direct gap is 1.06 eV, at a point near k = (0.23, 0.17, 0). Here k is in the reciprocal axes of the conventional cell."]}, "run_times": {"this_calculation": ["VASP, vdW-DF2 single point, 3 runs (3 atoms): from 20 s (7×7×7 k-mesh) to 28 s (5×5×5 k-mesh, spin-polarised, light settings) on 16 vCPUs, summing to 72 s.", "The learned potential PET-OMat, finite-difference Hessian to precondition DFT's relaxation (3 atoms): 12 s on 4 vCPUs (AMD EPYC).", "VASP, vdW-DF2 relaxation (3 atoms, 6×6×6 k-mesh, 3 steps): 52 s on 16 vCPUs (Intel Xeon).", "VASP, vdW-DF2 single point with band energies (3 atoms, 7×7×7 k-mesh, bands at 99 k-points): 48 s on 16 vCPUs (AMD EPYC).", "Together these used 47 vCPU-minutes."]}}